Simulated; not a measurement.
{"formula": "Sb4As2Se3", "space_group": "C2/m", "property": "band gap", "method": {"name": "HSE06, without phonons or spin–orbit coupling, but for the values that name the coupling", "program": "dft"}, "notes": ["HSE06's band edges were sought on its k-mesh, at points where the ground state's bands lie at or near their edges, and where its own levels pointed to a narrower gap. So a place that symmetry doesn't fix is usually taken from those bands, and is only rough.", "The change that spin–orbit coupling makes to the gap is from HSE06 made self-consistent with it.", "In our tests on 16 gaps under 4 eV, HSE06 with the coupling was 0.2 eV narrower than measured on average, and it can be 1 eV narrower in an ionic crystal.", "Coordinates of k are in the reciprocal axes of the conventional cell."], "caution": "Some of these results are doubtful; see the notes after them.", "structure": {"cell": {"a": 14.017, "b": 3.977, "c": 10.52, "beta": 121.88}, "sites": [["Sb", "4i", 0.184, 0, 0.32], ["Sb", "4i", 0.3969, 0, 0.1053], ["As", "4i", 0.4042, 0, 0.5988], ["Se", "2a", 0, 0, 0], ["Se", "4i", 0.1896, 0, 0.8053]], "relaxed_in": "r²SCAN+rVV10", "starting_structure": "a calculated one from the Alexandria database"}, "values": {"band_gap_eV": 0.07, "gap_type": "indirect, but nearly direct", "valence_top_at": "near k = (0.6, 0, −0.7)", "conduction_bottom_at": "near k = (0.93, 0, −0.41)", "least_direct_gap_eV": 0.1, "least_direct_gap_at": "near k = (0.85, 0, −0.37)", "band_gap_with_spin_orbit_eV": 0.0}, "ground_state": {"method": "r²SCAN+rVV10", "program": "dft", "energy_above_hull_meV_per_atom": 76, "band_gap_eV": 0.0, "band_gap_with_spin_orbit_eV": 0.0, "magnetic_order": "none"}, "notes_on_the_results": {"notes": ["At their nearest, the two edges' k-points lie 0.30 Å⁻¹ apart.", "With the coupling, any gap is under 0.05 eV.", "The remaining notes are on the crystal's structure and ground state.", "The crystal's relaxation moved far from the starting structure.", "The ground state's bands, in r²SCAN+rVV10, touch or overlap only slightly, and that functional can close a real gap."], "on_the_method": {"known_error": "In our tests on 27 semiconductors to which it gave under 1 eV, HSE06 missed the measured gap by 0.2 eV on average."}}, "run_times": {"this_property": ["HSE06 single point with band energies, 12 runs (9 atoms): from 22 s (30 k-points, bands at 11 k-points) to 46 s (81 k-points, bands at 10 k-points) on 16 vCPUs (AMD EPYC), summing to 6.7 min.", "HSE06+SOC single point with band energies (9 atoms, 54 k-points, bands at 4 k-points): 2.7 min on 32 vCPUs (AMD EPYC).", "Together these used 3.2 vCPU-hours."]}}